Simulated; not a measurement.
{"formula": "DyPt4In4", "space_group": "P6_3/mmc", "property": "orbital make-up of the electronic states", "method": {"name": "r²SCAN, with Löwdin's projections of the states", "program": "our DFT code", "known_error": "In our tests on 61 crystals, our DFT code and VASP agreed within 0.05 eV on a centre and 1 point on a share nine times in ten, but another choice of orbitals often changes a share by 10 to 60% of itself, and typically moves a centre by 0.1 eV, or by 0.3 for an early metal's d and 0.7 for a metal's p."}, "notes": ["Our DFT code projects the states on free atoms' orbitals, made orthogonal by Löwdin's method, and our own script averages over energy, so counts and shares are approximate.", "A shell's centre is the mean energy of the middle 80% of its filled states, over all its element's atoms, and its marks are the means around their 10% and 90% points. Its count includes its share of the bonds, so a formally empty shell has one too.", "Energies are from the Fermi level, and states are counted down to −12 eV, or −17 for Dy 5d, In 5s and In 5p. A shell may have gaps between its marks, so its centre is a mean and needn't be a level. Weight in a distant band can pull a mark far out, and the centre too.", "Densities of states are of both spins, and are converged to about 5%, except beside narrow peaks and in dips. Those at the Fermi level are averaged over about 0.1 eV, so beside a steep edge they take in its tail.", "The rest of the states lies in shells that aren't named, such as most elements' outer s, or in no orbital, as between the atoms. Most metals' empty p shells aren't projected on, so their neighbours' counts and shares take in part of that weight.", "The d shell of Dy is wide enough to take in part of the neighbours' states, so its weight in the filled states and at the Fermi level can be too high.", "These states are calculated without spin–orbit coupling, which would split In 5p and Pt 5d.", "The remaining notes are on the crystal's structure and ground state.", "Dy is calculated as trivalent, with its 4f electrons held in the core, so their moment and levels are left out. Its PAW file is pslibrary's, regenerated with an added f projector that was set by agreement with VASP.", "The ground state's values with spin–orbit coupling are our DFT code's without it, plus the changes that VASP finds in r²SCAN, since our DFT code can't add it with our PAW files that hold 4f electrons in the core."], "values": {"filled_shells": {"Dy 5d": {"electrons_per_atom": 2.1, "centre_eV": -2.97, "lower_mark_eV": -6.1, "upper_mark_eV": -0.5}, "Pt 5d": {"electrons_per_atom": 9.0, "centre_eV": -3.37, "lower_mark_eV": -5.0, "upper_mark_eV": -1.8}, "In 5s": {"electrons_per_atom": 1.1, "centre_eV": -6.25, "lower_mark_eV": -9.0, "upper_mark_eV": -1.7}, "In 5p": {"electrons_per_atom": 2.0, "centre_eV": -3.72, "lower_mark_eV": -7.6, "upper_mark_eV": -0.6}}, "states_at_the_fermi_level_per_eV_per_atom": 0.36, "mean_states_per_eV_per_atom_in_ranges_from_the_fermi_level": {"−1.5 to 0 eV": 0.43, "−0.3 to 0 eV": 0.39, "0 to 0.3 eV": 0.3, "0 to 1.5 eV": 0.32}, "shares_at_the_fermi_level_percent": {"In 5p": 45, "Pt 5d": 25, "Dy 5d": 13, "In 5s": 7, "the rest": 11}, "states_at_the_fermi_level_per_eV_per_atom_of_its_element": {"Dy 5d": 0.41, "Pt 5d": 0.2, "In 5s": 0.054, "In 5p": 0.37}}, "structure": {"cell": {"a": 4.564, "c": 20.041}, "sites": [["Dy", "2c", "1/3", "2/3", 0.25], ["Pt", "4f", "1/3", "2/3", 0.0948], ["Pt", "4f", "1/3", "2/3", 0.6803], ["In", "4e", 0, 0, 0.1416], ["In", "4f", "1/3", "2/3", 0.5417]], "relaxed_in": "r²SCAN", "starting_structure": "a calculated one from the Materials Project"}, "ground_state": {"method": "r²SCAN", "program": "our DFT code", "energy_above_hull_meV_per_atom": 0, "magnetic_order_without_4f_moments": "none"}, "notes_on_the_results": {"notes": ["Within 1.5 eV of the Fermi level the density of states, per eV and atom and averaged over about 0.1 eV, is highest (0.53) at +1.35 eV. Within 1.5 eV of the Fermi level it is lowest (0.21) at +0.55 eV."]}, "run_times": {"this_property": ["Our DFT code, r²SCAN single point with density of states (18 atoms, 243 k-points, 1,156-point k-mesh for the density of states): 48 s on 16 vCPUs (AMD EPYC)."]}}